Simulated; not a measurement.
{"formula": "CaZnAs2", "space_group": "P4/nmm", "property": "Bader charges", "method": {"name": "r²SCAN, with Bader's analysis of the density", "program": "our DFT code", "known_error": "In our tests on over 100 crystals, our DFT code's and VASP's mean charges of an element differed by 0.01 e in the median, and by about 0.3 e at most, in perchlorates, where our DFT code's match a calculation with all the electrons."}, "notes": ["Sites are numbered by element in the order of the structure's list, and are given only where an element's atoms differ by 0.05 e or more.", "A Bader charge is not an oxidation state: in a salt it's usually smaller, and in an alloy it also counts how the atoms share the space.", "Our own script averages the atoms' charges, and gives any maximum of the density on a bond between two like atoms of a non-metal or metalloid to those atoms.", "Electrons between the atoms, as in an electride, count as an atom's unless the density has a maximum there."], "values": {"mean_charges_e": {"Ca": 1.43, "Zn": 0.48, "As": -0.95}, "charges_of_unlike_sites_e": {"As1": -0.67, "As2": -1.24}, "mean_basin_volumes_Å3": {"Ca": 14.0, "Zn": 13.8, "As": 27.9}}, "structure": {"origin_choice": 2, "cell": {"a": 3.963, "c": 10.642}, "sites": [["Ca", "2c", 0.25, 0.25, 0.281], ["Zn", "2a", 0.75, 0.25, 0], ["As", "2b", 0.75, 0.25, 0.5], ["As", "2c", 0.25, 0.25, 0.8492]], "relaxed_in": "r²SCAN", "starting_structure": "a calculated one from the Alexandria database"}, "ground_state": {"method": "r²SCAN", "program": "our DFT code", "energy_above_hull_meV_per_atom": 61, "magnetic_order": "none"}, "run_times": {"this_property": ["Our DFT code, r²SCAN single point with Bader charges (8 atoms, 588 k-points): 18 s on 4 vCPUs (AMD EPYC)."]}}